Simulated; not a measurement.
{"formula": "CaGd4ON4", "space_group": "I4/m", "property": "relaxed structure and formation energy", "method": {"name": "r²SCAN", "program": "dft", "known_error": "On compounds other than oxides and halides in our tests, it missed measured formation enthalpies by 0.06 eV per atom and volumes by 1.6% on average. Its competing phases and elements may have used any of our builds. Put on one zero, their energies agreed within 0.13 meV per atom in nine of ten, but about one magnetic run in fifty ended in another state."}, "notes": ["A learned potential took the relaxation's first steps, and DFT finished it. No distortion of lower symmetry was looked for, except any that an order of spins or orbitals brings, so the crystal may be unstable against one.", "The hull is built from a list of measured and predicted phases of these elements, in the same method. Most of those were relaxed by a learned potential and then loosely by DFT, which in a few left the potential's cell as it was.", "Our list of phases has no other structure of this formula, so none was compared.", "r²SCAN can choose the wrong magnetic order, or give one to a crystal that really has none."], "caution": "Some of these results are doubtful; see the notes after them.", "structure": {"cell": {"a": 7.84, "c": 4.945}, "sites": [["Ca", "2a", 0, 0, 0], ["Gd", "8h", 0.1969, 0.3969, 0], ["O", "2b", 0, 0, 0.5], ["N", "8h", 0.1033, 0.6927, 0]], "relaxed_in": "r²SCAN", "before_relaxation": {"source": "a calculated one, made by putting other elements into a structure from the Materials Project or the Crystallography Open Database and relaxing it with the learned potential PET-OMat", "space_group": "I4/m", "cell": {"a": 7.874, "c": 4.972}, "sites": [["Ca", "2a", 0, 0, 0], ["Gd", "8h", 0.1968, 0.3973, 0], ["O", "2b", 0, 0, 0.5], ["N", "8h", 0.104, 0.6907, 0]]}}, "values": {"formation_energy_eV_per_atom": -2.031, "energy_above_hull_meV_per_atom": 36, "cohesive_energy_eV_per_atom": 6.05, "band_gap_eV": 0.21, "gap_is_direct": false, "least_direct_gap_eV": 0.58, "density_g_per_cm3": 8.1, "volume_Å3_per_atom": 15.2, "magnetic_order": "ferromagnetic", "kind_of_order_is_decided_in_this_method": true, "net_moment_μB_per_formula_unit": 28.0, "dimensions_of_bonding": 3, "is_polar": false, "nearest_neighbours_Å": {"Gd–N": 2.43, "Ca–O": 2.47}, "neighbours": {"Ca": "2 O at 2.47 Å and 4 N at 2.54 Å [CaO₂N₄ octahedron]", "Gd": "5 N (1 at 2.43, 2 at 2.46 and 2 at 2.47 Å) and 1 O at 2.51 Å [GdN₅O octahedron]", "O": "2 Ca at 2.47 Å and 4 Gd at 2.51 Å", "N": "5 Gd (1 at 2.43, 2 at 2.46 and 2 at 2.47 Å) and 1 Ca at 2.54 Å"}, "shortest_distances_of_other_pairs_Å": {"Ca–Gd": 3.47, "Gd–Gd": 3.48}, "lowest_mixture_of_other_formulas": [{"formula": "GdN", "space_group": "Fm-3m", "share_of_atoms": 0.8, "formation_energy_eV_per_atom": -1.779, "structure_is_from": "the Materials Project"}, {"formula": "CaO", "space_group": "Fm-3m", "share_of_atoms": 0.2, "formation_energy_eV_per_atom": -3.219, "structure_is_from": "the Materials Project"}], "energy_above_that_mixture_meV_per_atom": 36}, "notes_on_the_results": {"notes": ["Through its 2 O and 4 N, Ca shares edges with 12 Gd, and corners with 2 Ca (Ca–O–Ca 180°) and 4 Gd. Through its 1 O and 5 N, Gd shares edges with 3 Ca and 9 Gd, and corners with 1 Ca and 5 Gd (Gd–N/O–Gd 176 to 180°).", "The formation energy is relative to fcc Ca, ferromagnetic hcp Gd, O₂ molecules and N₂ molecules.", "The gap depends on the magnetic order: on the k-points of the final runs in r²SCAN, an order with opposed spins at +2.3 meV per Gd has a gap about 0.4 eV wider than the given order's.", "The band gap is indirect, from Γ to the zone-boundary point k = (0.5, 0.5, 0). Both edges of the gap belong to the majority spin. The least direct gap within one spin lies at a point near k = (0.5, 0.33, 0). Here k is in the reciprocal axes of the conventional cell.", "In r²SCAN, a gap as narrow as this crystal's is often half the real one, or less."]}, "run_times": {"relaxation_and_ground_state": ["r²SCAN single point, 11 runs (spin-polarised): from 14 s (10 atoms, 81 k-points) to 76 s (20 atoms, 96 k-points, light settings) on 4 vCPUs, summing to 6.5 min.", "r²SCAN single point, 5 runs (20 atoms, 80 k-points, spin-polarised, light settings): 8 to 16 s each on 16 vCPUs, summing to 57 s.", "r²SCAN relaxation (10 atoms, 160 k-points, spin-polarised, 6 steps): 35 s on 4 vCPUs (Intel Xeon 6975P-C).", "r²SCAN single point with band energies, 2 runs (10 atoms, 256 k-points, spin-polarised): 18 s (bands at 22 k-points) and 98 s (bands at 112 k-points) on 4 vCPUs.", "Together these used 51 vCPU-minutes."]}}